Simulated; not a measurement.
{"series": "AlN with n In on cation sites, in a cell of 48 formula units, as a film at +3% strain", "what_changes": "the number n", "about": "These values are gathered from the members' own records, and the series may have further members that aren't given here. A pair of members is compared in the methods that have both. The methods disagree on it if two put it in opposite orders, each by more than any stated margin, and it's otherwise too close to tell if one is within that margin. Signs are counted likewise. A percentage is null where the mean size is within the margin. Agreement between methods doesn't show that they're right.", "quantities": [{"quantity": "the wurtzite phase's gap, in eV", "methods_and_checks": ["DFT, from structures that the learned potential PET-MAD proposed. Each semilocal functional has its own relaxations, and any other method is a single point on those of r²SCAN+rVV10. A film is a bulk cell, strained from its own composition's stress-free wurtzite phase. The gap counts a defect's level. The nearest checks against measurements follow. The HSE06 gap, against AlScN, AlBN, AlYN and ZnMgO films: 12% off on 13 values (mark 10%); the changes are 39% off; 7 of 8 go the right way. This missed our marks."], "members": [{"member": "n = 0 (Al48N48)", "r²SCAN+rVV10": 4.26, "r²SCAN": 4.27, "PBEsol": 3.51, "LDA": 3.8, "HSE06": 4.99, "G₀W₀@r²SCAN": 5.73}, {"member": "n = 4 (Al44In4N48)", "r²SCAN+rVV10": 3.51, "r²SCAN": 3.53, "PBEsol": 2.88, "LDA": 3.11, "HSE06": 4.28}, {"member": "n = 8 (Al40In8N48)", "r²SCAN+rVV10": 2.99, "r²SCAN": 3.0, "PBEsol": 2.43, "LDA": 2.63, "HSE06": 3.76}, {"member": "n = 16 (Al32In16N48)", "r²SCAN+rVV10": 2.17, "r²SCAN": 2.18, "PBEsol": 1.7, "LDA": 1.87, "HSE06": 2.92}], "agreement": {"margin": 0.03, "all methods": {"on_each_member's_sign": {"agree": 4, "disagree": 0}, "on_each_pair's_order": {"agree": 6, "disagree": 0}}, "r²SCAN against r²SCAN+rVV10": {"on_each_member's_sign": {"agree": 4, "disagree": 0}, "on_each_pair's_order": {"agree": 6, "disagree": 0}, "mean_difference": 0.0125, "mean_absolute_difference_as_percent_of_the_mean_size": 0.4, "mean_absolute_difference_in_changes_between_members_as_percent_of_their_mean_size": 0.4}, "PBEsol against r²SCAN+rVV10": {"on_each_member's_sign": {"agree": 4, "disagree": 0}, "on_each_pair's_order": {"agree": 6, "disagree": 0}, "mean_difference": -0.603, "mean_absolute_difference_as_percent_of_the_mean_size": 18.6, "mean_absolute_difference_in_changes_between_members_as_percent_of_their_mean_size": 13.4}, "LDA against r²SCAN+rVV10": {"on_each_member's_sign": {"agree": 4, "disagree": 0}, "on_each_pair's_order": {"agree": 6, "disagree": 0}, "mean_difference": -0.38, "mean_absolute_difference_as_percent_of_the_mean_size": 11.8, "mean_absolute_difference_in_changes_between_members_as_percent_of_their_mean_size": 7.7}, "HSE06 against r²SCAN+rVV10": {"on_each_member's_sign": {"agree": 4, "disagree": 0}, "on_each_pair's_order": {"agree": 6, "disagree": 0}, "mean_difference": 0.755, "mean_absolute_difference_as_percent_of_the_mean_size": 23.4, "mean_absolute_difference_in_changes_between_members_as_percent_of_their_mean_size": 2.1}}}, {"quantity": "the barrier to uniform reversal by the layered hexagonal structure, in meV per formula unit", "methods_and_checks": ["DFT, from structures that the learned potential PET-MAD proposed. Each semilocal functional has its own relaxations, and any other method is a single point on those of r²SCAN+rVV10. A film is a bulk cell, strained from its own composition's stress-free wurtzite phase. A barrier is its top over the starting state, so it leaves out the larger climb from any lower structure on the way. Barriers have no measured values. The nearest checks against measurements follow, for r²SCAN+rVV10. The steepest slope of a uniform reversal's energy against its polarisation, in stress-free cells, against alloy films' coercive fields: 4.0 times as large on 9 values (mark 50%). This missed our marks. In clamped AlScN it's 6 times. Films switch by nuclei and moving walls. That slope's relative changes, against those of coercive fields: the changes are 39% off; 12 of 14 go the right way. This met our marks."], "members": [{"member": "n = 0 (Al48N48)", "r²SCAN+rVV10": 212.6, "r²SCAN": 221.2, "PBEsol": 183.5, "LDA": 182.8, "HSE06": 211.9, "RPA@r²SCAN": 219.0}, {"member": "n = 4 (Al44In4N48)", "r²SCAN+rVV10": 258.9, "r²SCAN": 266.7, "PBEsol": 229.7, "LDA": 232.7, "HSE06": 257.9}, {"member": "n = 8 (Al40In8N48)", "r²SCAN+rVV10": 302.4, "r²SCAN": 309.0, "PBEsol": 273.3, "LDA": 279.3, "HSE06": 301.4}, {"member": "n = 16 (Al32In16N48)", "r²SCAN+rVV10": 333.5, "r²SCAN": 339.2, "PBEsol": 308.7, "LDA": 317.9, "HSE06": 334.6}], "agreement": {"margin": 2.0, "all methods": {"on_each_member's_sign": {"agree": 4, "disagree": 0}, "on_each_pair's_order": {"agree": 6, "disagree": 0}}, "r²SCAN against r²SCAN+rVV10": {"on_each_member's_sign": {"agree": 4, "disagree": 0}, "on_each_pair's_order": {"agree": 6, "disagree": 0}, "mean_difference": 7.18, "mean_absolute_difference_as_percent_of_the_mean_size": 2.6, "mean_absolute_difference_in_changes_between_members_as_percent_of_their_mean_size": 2.4}, "PBEsol against r²SCAN+rVV10": {"on_each_member's_sign": {"agree": 4, "disagree": 0}, "on_each_pair's_order": {"agree": 6, "disagree": 0}, "mean_difference": -28.0, "mean_absolute_difference_as_percent_of_the_mean_size": 10.1, "mean_absolute_difference_in_changes_between_members_as_percent_of_their_mean_size": 3.2}, "LDA against r²SCAN+rVV10": {"on_each_member's_sign": {"agree": 4, "disagree": 0}, "on_each_pair's_order": {"agree": 6, "disagree": 0}, "mean_difference": -23.7, "mean_absolute_difference_as_percent_of_the_mean_size": 8.6, "mean_absolute_difference_in_changes_between_members_as_percent_of_their_mean_size": 11.3}, "HSE06 against r²SCAN+rVV10": {"on_each_member's_sign": {"agree": 4, "disagree": 0}, "on_each_pair's_order": {"agree": 6, "disagree": 0}, "mean_difference": -0.4, "mean_absolute_difference_as_percent_of_the_mean_size": 0.3, "mean_absolute_difference_in_changes_between_members_as_percent_of_their_mean_size": 1.6}}}, {"quantity": "the barrier on the lowest free path found, in meV per formula unit", "methods_and_checks": ["DFT, from structures that the learned potential PET-MAD proposed. Each semilocal functional has its own relaxations, and any other method is a single point on those of r²SCAN+rVV10. A film is a bulk cell, strained from its own composition's stress-free wurtzite phase. A barrier is its top over the starting state, so it leaves out the larger climb from any lower structure on the way. On a free path the rows of atoms needn't reverse in step, so its barrier depends on the cell's size. The main method is r²SCAN+rVV10. The other methods have only the saddle that is highest in the main one. Barriers have no measured values. The nearest checks against measurements follow, for r²SCAN+rVV10. The steepest slope of a uniform reversal's energy against its polarisation, in stress-free cells, against alloy films' coercive fields: 4.0 times as large on 9 values (mark 50%). This missed our marks. In clamped AlScN it's 6 times. Films switch by nuclei and moving walls. That slope's relative changes, against those of coercive fields: the changes are 39% off; 12 of 14 go the right way. This met our marks."], "members": [{"member": "n = 0 (Al48N48)", "r²SCAN+rVV10": 81.3, "r²SCAN": 78.8, "PBEsol": 78.1, "LDA": 80.9, "HSE06": 79.1}, {"member": "n = 4 (Al44In4N48)", "r²SCAN+rVV10": 78.3, "r²SCAN": 75.5, "PBEsol": 75.7, "LDA": 78.7, "HSE06": 75.8}, {"member": "n = 8 (Al40In8N48)", "r²SCAN+rVV10": 79.9, "r²SCAN": 77.2, "PBEsol": 77.0, "LDA": 80.4, "HSE06": 77.6}, {"member": "n = 16 (Al32In16N48)", "r²SCAN+rVV10": 82.2, "r²SCAN": 79.1, "PBEsol": 78.7, "LDA": 82.6, "HSE06": 79.1}], "agreement": {"margin": 2.0, "all methods": {"on_each_member's_sign": {"agree": 4, "disagree": 0}, "on_each_pair's_order": {"agree": 2, "disagree": 0, "too_close_to_tell": 4}}, "r²SCAN against r²SCAN+rVV10": {"on_each_member's_sign": {"agree": 4, "disagree": 0}, "on_each_pair's_order": {"agree": 2, "disagree": 0, "too_close_to_tell": 4}, "mean_difference": -2.78, "mean_absolute_difference_as_percent_of_the_mean_size": 3.5, "mean_absolute_difference_in_changes_between_members_as_percent_of_their_mean_size": 14.5}, "PBEsol against r²SCAN+rVV10": {"on_each_member's_sign": {"agree": 4, "disagree": 0}, "on_each_pair's_order": {"agree": 2, "disagree": 0, "too_close_to_tell": 4}, "mean_difference": -3.05, "mean_absolute_difference_as_percent_of_the_mean_size": 3.8, "mean_absolute_difference_in_changes_between_members_as_percent_of_their_mean_size": 22.9}, "LDA against r²SCAN+rVV10": {"on_each_member's_sign": {"agree": 4, "disagree": 0}, "on_each_pair's_order": {"agree": 3, "disagree": 0, "too_close_to_tell": 3}, "mean_difference": 0.225, "mean_absolute_difference_as_percent_of_the_mean_size": 0.5, "mean_absolute_difference_in_changes_between_members_as_percent_of_their_mean_size": 20.6}, "HSE06 against r²SCAN+rVV10": {"on_each_member's_sign": {"agree": 4, "disagree": 0}, "on_each_pair's_order": {"agree": 2, "disagree": 0, "too_close_to_tell": 4}, "mean_difference": -2.53, "mean_absolute_difference_as_percent_of_the_mean_size": 3.1, "mean_absolute_difference_in_changes_between_members_as_percent_of_their_mean_size": 22.1}}}, {"quantity": "the polarisation that reverses by the layered hexagonal structure, in μC/cm²", "methods_and_checks": ["DFT, from structures that the learned potential PET-MAD proposed. Each semilocal functional has its own relaxations, and any other method is a single point on those of r²SCAN+rVV10. A film is a bulk cell, strained from its own composition's stress-free wurtzite phase. The nearest checks against measurements follow, for r²SCAN+rVV10. The polarisation, against the remanent one of AlScN, AlBN, AlYN, AlGdN, GaScN and ZnMgO films: 7% off on 15 values (mark 10%); the changes are 37% off; 6 of 6 go the right way. This met our marks."], "members": [{"member": "n = 0 (Al48N48)", "r²SCAN+rVV10": 121.0, "r²SCAN": 120.8, "PBEsol": 119.1, "LDA": 120.9}, {"member": "n = 4 (Al44In4N48)", "r²SCAN+rVV10": 118.8, "r²SCAN": 118.9, "PBEsol": 117.5, "LDA": 119.3}, {"member": "n = 8 (Al40In8N48)", "r²SCAN+rVV10": 116.9, "r²SCAN": 116.9, "PBEsol": 116.1, "LDA": 117.9}, {"member": "n = 16 (Al32In16N48)", "r²SCAN+rVV10": 112.5, "r²SCAN": 112.4, "PBEsol": 112.2, "LDA": 114.0}], "agreement": {"margin": 0.3, "all methods": {"on_each_member's_sign": {"agree": 4, "disagree": 0}, "on_each_pair's_order": {"agree": 6, "disagree": 0}}, "r²SCAN against r²SCAN+rVV10": {"on_each_member's_sign": {"agree": 4, "disagree": 0}, "on_each_pair's_order": {"agree": 6, "disagree": 0}, "mean_difference": -0.05, "mean_absolute_difference_as_percent_of_the_mean_size": 0.1, "mean_absolute_difference_in_changes_between_members_as_percent_of_their_mean_size": 3.6}, "PBEsol against r²SCAN+rVV10": {"on_each_member's_sign": {"agree": 4, "disagree": 0}, "on_each_pair's_order": {"agree": 6, "disagree": 0}, "mean_difference": -1.08, "mean_absolute_difference_as_percent_of_the_mean_size": 0.9, "mean_absolute_difference_in_changes_between_members_as_percent_of_their_mean_size": 19.3}, "LDA against r²SCAN+rVV10": {"on_each_member's_sign": {"agree": 4, "disagree": 0}, "on_each_pair's_order": {"agree": 6, "disagree": 0}, "mean_difference": 0.725, "mean_absolute_difference_as_percent_of_the_mean_size": 0.7, "mean_absolute_difference_in_changes_between_members_as_percent_of_their_mean_size": 19.3}}}]}